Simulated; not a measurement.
{"formula": "La2Cl3", "space_group": "C2/m", "property": "electric field gradients and quadrupole couplings", "method": {"name": "r²SCAN+rVV10", "program": "dft", "known_error": "In our tests on 74 crystals, 83 quadrupole couplings of various elements lay typically 10% from the measured ones, and within 25% four times in five, though small ones can be far off."}, "notes": ["The gradients are for atoms at rest. Vzz is the tensor's principal value of largest size. A coupling is the size of eQVzz/h, for the isotope's tabulated quadrupole moment Q (Stone, IAEA, INDC(NDS)-0833, 2021). A site's number counts its element's sites in the structure's order."], "caution": "Some of these results are doubtful; see the notes after them.", "values": {"sites": {"La1": {"Vzz_1e21_V_per_m2": 1.35, "asymmetry": 0.49, "isotope": "139La", "quadrupole_coupling_size_MHz": 6.7, "highest_NQR_line_MHz": 1.4}, "La2": {"Vzz_1e21_V_per_m2": 3.41, "asymmetry": 0.82, "isotope": "139La", "quadrupole_coupling_size_MHz": 17.0, "highest_NQR_line_MHz": 3.37}, "Cl1": {"Vzz_1e21_V_per_m2": -2.25, "asymmetry": 0.15, "Vzz_axis": "at 60° to its shortest bond (to La)", "isotope": "35Cl", "quadrupole_coupling_size_MHz": 4.45, "highest_NQR_line_MHz": 2.23}, "Cl2": {"Vzz_1e21_V_per_m2": 1.98, "asymmetry": 0.64, "Vzz_axis": "towards a neighbouring La", "isotope": "35Cl", "quadrupole_coupling_size_MHz": 3.9, "highest_NQR_line_MHz": 2.08}, "Cl3": {"Vzz_1e21_V_per_m2": -0.48, "asymmetry": 0.01, "Vzz_axis": "at 35° to its shortest bond (to La)", "isotope": "35Cl", "quadrupole_coupling_size_MHz": 0.939, "highest_NQR_line_MHz": 0.47}}}, "structure": {"cell": {"a": 15.604, "b": 4.15, "c": 10.523, "beta": 115.93}, "sites": [["La", "4i", 0.0936, 0, 0.4433], ["La", "4i", 0.3599, 0, 0.1983], ["Cl", "4i", 0.1557, 0, 0.013], ["Cl", "4i", 0.2701, 0, 0.3828], ["Cl", "4i", 0.4483, 0, 0.7688]], "relaxed_in": "r²SCAN+rVV10", "starting_structure": "a calculated one, made by putting other elements into a structure from the Materials Project or the Crystallography Open Database and relaxing it with the learned potential PET-OMat"}, "ground_state": {"method": "r²SCAN+rVV10", "program": "dft", "energy_above_hull_meV_per_atom": 47, "magnetic_order": "none"}, "notes_on_the_results": {"notes": ["By Löwdin's projections, Cl1's p orbital along the axis of Vzz holds 1.85 electrons, and the two across it 1.80 each on average; Cl2's p orbital along the axis of Vzz holds 1.77 electrons, and the two across it 1.81 each on average; Cl3's p orbital along the axis of Vzz holds 1.81 electrons, and the two across it 1.79 each on average. These counts move charge from anions to cations, so they compare only between sites with like neighbours, and to about 0.03 electron. In our tests an imbalance of under 0.2 electron followed the gradient poorly.", "Where the asymmetry is near 1, Vzz's sign and axis say little.", "The remaining notes are on the crystal's structure and ground state.", "In r²SCAN+rVV10, a gap as narrow as this crystal's is often half the real one, or less."]}, "run_times": {"this_property": ["r²SCAN+rVV10 single point with electric field gradients (10 atoms, 144 k-points): 20 s on 16 vCPUs (Intel Xeon).", "r²SCAN+rVV10 single point (10 atoms, 144 k-points): 27 s on 16 vCPUs (Intel Xeon).", "Together these used 13 vCPU-minutes."]}}